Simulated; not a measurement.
{"step": "cyclo[C(CH2)CCCHCH(O)]* + O* → cyclo[C(CH)CCCHCH(O)]* + OH*", "face": "Ir(100)", "about": "Part of a network of reactions for the thermal atomic layer deposition of Ir on itself. The slab was cut from the crystal at rev-vdW-DF2's lattice (a = 3.859 Å), and is 7.7 Å thick, with its lowest 60% of atoms held. In rev-vdW-DF2 its surface energy is 22% above that of the lowest face that was tried, (111). In rev-vdW-DF2's tests of this slab with Cl, CO and an adatom, a finer k-mesh than the energies' moved an energy of adsorption by up to 0.009 eV (0.5%), a wider cell (where the site was the same) by 0.02 eV (0.9%), and more held layers by 0.06 eV (3.3%), where the percentages are of those energies' mean size. This face is as it was cut. A real clean Ir(100) takes on a denser, nearly hexagonal top layer, which many adsorbates undo, and which wasn't calculated.", "method": "Plane-wave PAW DFT in our DFT code. rev-vdW-DF2 made the structures and vibrations, from starts that learned potentials proposed, and r²SCAN+rVV10, optB88-vdW and RPBE are single points on those structures. optB88-vdW is close kin to rev-vdW-DF2, so their agreement shows little, and RPBE has no dispersion, so it binds large fragments too weakly. A star marks what is adsorbed. Each fragment is alone in its cell on a clean face, where a film that grows is crowded and rough. Energies are electronic, with no zero-point energy unless they say so. The slab is Ir80, with its lowest 48 atoms held, in a cell of 1.19 nm² by 25 Å, with a dipole correction. Its k-mesh is 2×2 shifted for structures and 3×3 shifted for energies, which are extrapolated from a Gaussian smearing of 0.2 eV. Each energy had a search for lower electronic states. rev-vdW-DF2's also tested for a magnet, and the other methods have spin only where it found one. Wavenumbers are with the slab held still, so by the reduced mass the stretch of a bond to one of its atoms is too low, by up to about half where that atom is much the lighter. Reactants and products are each at their lowest found, and apart, from runs that aren't among those timed here. Atoms count as bonded within 1.22 times the sum of their covalent radii plus 0.1 Å, and hollows of different stacking aren't told apart.", "search": "The learned potential PET-MAD began 18 scans and 40 guesses with the bonds half made, and refined the lowest, which it also tried at 24 other places. Another learned potential climbed from 32 copies of the lowest tops. DFT tried 2 of the lowest paths, and a lower one may exist. Moves between sites and conformers are taken to be faster than the step. One calculator jumped between all these structures, which is the likely cause of any warning on its trajectory's energy.", "known_errors": ["Against 15 barriers of small molecules on Ru, Rh, Ir and NiAl, derived from measurements (three are those of functionals that match molecular beams, one of them RPBE), the mean absolute error was 0.41 eV (46% of the mean size) in rev-vdW-DF2, 0.50 (55%) in r²SCAN+rVV10, 0.35 (39%) in optB88-vdW and 0.16 (18%) in RPBE. On average rev-vdW-DF2 put the 7 from the gas 0.56 eV (77%) too low, the 5 splittings on the surface 0.29 eV (31%) too low and the 3 recombinations 0.28 eV (22%) too high. In rev-vdW-DF2, 29 differences between them of over 0.2 eV (0.87 on average) were 58% off, and 86% had the right sign. So rev-vdW-DF2 missed our pass mark (0.2 eV and 25%, with differences under 50% off and 85% right in sign). RPBE met it. Trends between faces are barely tested. No measured case had a halogen, a precursor or a large ligand, or was on Mo or a silicide.", "A random 162 steps were searched again on PET-MAD alone, about three times as hard and from another seed. In rev-vdW-DF2 its top was over 0.1 eV lower (about 14% of a typical barrier) in 24, and that much higher in 11. Only 10 of the lower ones were converged saddles that lead to the products, and those were at most 0.5 eV lower.", "As a test of the program alone, VASP made r²SCAN+rVV10 single points on the same structures for 1099 steps of smaller fragments without spin. Its barriers differed from our DFT code's by a mean 0.004 eV (0.6% of their mean size), and by at most 0.03."], "outcome": "The top is a saddle that was converged on DFT's forces, with a negative curvature along its mode. DFT relaxations from its two sides gave the structures before and after it. Those could stop at 0.05 eV/Å, so either may be a shelf and no true minimum.", "top_above_the_reactants_eV": {"rev-vdW-DF2": 1.2, "r²SCAN+rVV10": 1.18, "optB88-vdW": 1.3, "RPBE": 1.38, "range": "0.20 eV, 16% of their mean size (0.12 eV without RPBE)"}, "reaction_energy_eV": {"rev-vdW-DF2": 0.23, "r²SCAN+rVV10": 0.13, "optB88-vdW": 0.3, "RPBE": 0.33, "range": "0.20 eV, 81% of their mean size (0.17 eV without RPBE)", "signs": "agree"}, "rates": {"about": "By transition-state theory, at kT/h over the highest in free energy of the top and the two sides, with no tunnelling, diffusion or count of equivalent paths. Where two fragments meet, a constant is per site, and is to be multiplied by both coverages. The adsorbate's atoms vibrate harmonically on a rigid slab, with imaginary modes and those under 50 cm⁻¹ raised to that, which understates the entropy of what is loosely bound.", "°C": [200, 300, 400], "forward": {"rev-vdW-DF2_zero_point_change_to_the_top_eV": -0.13, "rev-vdW-DF2_prefactor_over_the_top_at_300_°C_per_s": "3.4e+12", "log10_rate_constant_per_s": {"rev-vdW-DF2": [1.0, 3.0, 4.5], "r²SCAN+rVV10": [1.2, 3.2, 4.6], "optB88-vdW": [0.0, 2.2, 3.8], "RPBE": [-0.9, 1.5, 3.1], "range": [2.1, 1.7, 1.5], "range_without_RPBE": [1.2, 1.0, 0.8]}}, "backward": {"rev-vdW-DF2_zero_point_change_to_the_top_eV": -0.12, "rev-vdW-DF2_prefactor_over_the_top_at_300_°C_per_s": "3.9e+12", "log10_rate_constant_per_s": {"rev-vdW-DF2": [3.5, 5.1, 6.2], "r²SCAN+rVV10": [2.6, 4.4, 5.6], "optB88-vdW": [3.2, 4.9, 6.0], "RPBE": [2.7, 4.4, 5.6], "range": [0.9, 0.7, 0.6], "range_without_RPBE": [0.9, 0.7, 0.6]}}}, "in_rev-vdW-DF2": {"apart": {"cyclo[C(CH2)CCCHCH(O)]*": "C to 1 Ir (×3); C to 2 Ir (×2); O to 1 Ir", "O*": "O to 2 Ir", "cyclo[C(CH)CCCHCH(O)]*": "C to 2 Ir (×3); C to 1 Ir (×2); O to 1 Ir", "OH*": "O to 2 Ir"}, "along_the_path": {"before": {"eV_against_the_top_on_the_structures_mesh": -0.9, "parting_C1–H2_Å": 1.09, "forming_H2–O12_Å": 2.35, "bonded": "C to 1 Ir (×3); C to 2 Ir (×2); O to 2 Ir (×2)"}, "top": {"eV_against_the_top_on_the_structures_mesh": 0.0, "parting_C1–H2_Å": 1.43, "forming_H2–O12_Å": 1.22, "bonded": "C to 2 Ir (×3); C to 1 Ir (×2); O to 2 Ir (×2)"}, "after": {"eV_against_the_top_on_the_structures_mesh": -0.63, "parting_C1–H2_Å": 2.65, "forming_H2–O12_Å": 0.98, "bonded": "C to 2 Ir (×3); C to 1 Ir (×2); O to 2 Ir (×2)"}}, "at_the_top": {"bonds_to_the_slab_Å": {"C1–Ir(s)": [2.3, 2.32], "C4–Ir(s)": [2.08], "C5–Ir(s)": [2.01, 2.19], "C6–Ir(s)": [2.09, 2.14], "C7–Ir(s)": [2.12], "O11–Ir(s)": [2.19, 2.32], "O12–Ir(s)": [1.98, 2.08]}, "own_bonds_Å": {"C1–C4": 1.46, "C4–C5": 1.46, "C5–C6": 1.44, "C6–C7": 1.46, "C4–C9": 1.57, "C7–C9": 1.56, "C9–O11": 1.48, "H2–O12": 1.22}, "bader_charge_e": -1.62, "bader_charges_e": {"C1": -0.34, "C4": -0.1, "C5": -0.2, "C6": -0.23, "C7": -0.09, "C9": 0.45, "O11": -0.89, "O12": -0.85}, "work_function_eV": {"clean": 5.81, "with_it": 5.21}, "d_band_centre_of_the_bonded_atoms_when_clean_eV": -2.02, "largest_move_of_a_slab_atom_Å": 0.26, "wavenumbers_cm-1": "1484i 162 229 256 278 308 365 374 425 443 480 512 530 558 586 635 668 764 789 811 837 860 891 1017 1048 1127 1137 1206 1217 1224 1247 1273 1395 2935 3001 3084", "structure_Å": "C1 0.00 0.00 1.85; H2 -1.39 0.33 1.86; H3 0.87 0.40 2.39; C4 -0.17 -1.44 1.99; C5 -1.35 -2.07 1.43; C6 -1.31 -3.51 1.52; C7 -0.01 -3.86 2.10; H8 0.20 -4.77 2.66; C9 0.82 -2.58 2.43; H10 1.07 -2.52 3.50; O11 2.13 -2.56 1.75; O12 -2.59 0.27 1.59; Ir(s) 0.04 -1.30 -0.07; Ir(s) 0.02 1.44 0.06; Ir(s) -2.79 -1.31 0.25; Ir(s) -2.76 -4.09 0.14; Ir(s) 0.06 -4.10 -0.01; Ir(s) 2.71 -4.05 0.08; Ir(s) 2.72 -1.28 0.08; Ir(s) -2.77 1.53 0.06"}}, "run_times": ["a search for a fragment's poses with the learned potential PET-MAD (91 atoms): 688 s on 16 vCPUs (AMD EPYC).", "a search for a step's saddles with the learned potential PET-MAD (92 atoms): 694 s on 16 vCPUs (Intel Xeon).", "rev-vdW-DF2 search for a saddle and its ends in our DFT code, with the learned potential PET-MAD choosing the steps (92 atoms): 1,946 s on 16 vCPUs (Intel Xeon).", "rev-vdW-DF2 relaxation of a slab in our DFT code (80 atoms): 58 s on 16 vCPUs (Intel Xeon).", "rev-vdW-DF2 single point on a slab in our DFT code, with a search for lower electronic states, 3 runs (80 to 92 atoms): 29 to 656 s each on 16 vCPUs (AMD EPYC).", "r²SCAN+rVV10 single point on a slab in our DFT code, with a search for lower electronic states, 2 runs (80 to 92 atoms): 193 to 194 s each on 16 vCPUs (AMD EPYC).", "optB88-vdW single point on a slab in our DFT code, with a search for lower electronic states, 2 runs (80 to 92 atoms): 49 to 146 s each on 16 vCPUs (AMD EPYC).", "RPBE single point on a slab in our DFT code, with a search for lower electronic states, 2 runs (80 to 92 atoms): 56 to 60 s each on 16 vCPUs (AMD EPYC).", "searches for saddles and their ends with a learned potential, and not DFT (92 atoms): 8 s on one shared H100.", "rev-vdW-DF2 force constants of an adsorbate by finite differences in our DFT code, 2 runs (92 atoms): 1,529 to 2,193 s each on 16 vCPUs (Intel Xeon)."]}